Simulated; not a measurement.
{"formula": "RuP2", "space_group": "Pnnm", "property": "effective masses", "method": {"name": "r²SCAN without spin–orbit coupling or phonons, as the bare bands' conductivity masses, averaged over each edge's carriers at 300 K", "program": "The DFT code and BoltzTraP2 26.3.1", "known_error": "We have no test on the edges of a gap that may lie between d levels, whose masses depend strongly on the functional."}, "notes": ["A carrier's mass is the harmonic mean over directions.", "The distance to the next band is the least at one k-point, among the states within 0.1 eV of the edge.", "Spin–orbit coupling splits a degenerate valence top, and can make the holes' density-of-states mass lighter.", "Coordinates of k are in the reciprocal axes of the conventional cell."], "caution": "Some of these results are doubtful; see the notes after them.", "values": {"electron_mass_mₑ": 0.72, "electron_masses_by_direction_mₑ": {"along a": 0.44, "along c": 0.76, "along b": 1.6}, "electron_density_of_states_mass_mₑ": 1.3, "effective_density_of_conduction_states_at_300_K_per_cm3": 3.7e+19, "conduction_bottom_at": "near k = (0, 0, 0.22)", "distance_to_the_next_conduction_band_eV": 0.26, "hole_mass_mₑ": 0.35, "hole_masses_by_direction_mₑ": {"along b": 0.31, "along c": 0.37, "along a": 0.38}, "hole_density_of_states_mass_mₑ": 1.0, "effective_density_of_valence_states_at_300_K_per_cm3": 2.6e+19, "valence_top_at": "near k = (0.49, 0.5, 0.14)", "distance_to_the_next_valence_band_eV": 0.0}, "structure": {"cell": {"a": 5.116, "b": 5.902, "c": 2.896}, "sites": [["Ru", "2a", 0, 0, 0], ["P", "4g", 0.1628, 0.3736, 0]], "relaxed_in": "r²SCAN", "starting_structure": "a measured one from the Crystallography Open Database"}, "ground_state": {"method": "r²SCAN", "program": "dft", "energy_above_hull_meV_per_atom": 0, "magnetic_order": "none"}, "notes_on_the_results": {"notes": ["Two bands meet at the valence top.", "The gap of these bands, 0.62 eV, is well under HSE06's with spin–orbit coupling, 1.06, but HSE06 can overstate the gaps of such compounds, so either may be the nearer.", "The remaining notes are on the crystal's structure and ground state.", "At its size, the gap in r²SCAN is typically 20 to 40% too narrow, by our tests, and can be under half the real one."]}, "run_times": {"this_property": ["r²SCAN single point with band energies, 6 runs (6 atoms, 270 k-points): from 5 s (bands at 2 k-points) to 16 s (bands at 320 k-points) on 4 vCPUs (Intel Xeon), summing to 76 s.", "BoltzTraP2, band interpolation and Boltzmann transport (6 atoms, 6 bands, 608 irreducible k-points): 11 s on 4 vCPUs (AMD EPYC).", "Together these used 5.8 vCPU-minutes."]}}